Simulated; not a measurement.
{"formula": "U2Co2In", "space_group": "P4/mbm", "property": "surface energy and work function", "of": {"face": "(1 1 0)", "terminations": ["2 In, with U at 0.92 Å beneath it as cut", "U, with Co at 0.25 Å beneath it as cut"]}, "method": {"name": "r²SCAN on a slab", "program": "dft", "known_error": "In our r²SCAN tests on four faces of Fe and Ni, work functions were 0.25 to 1.0 eV too low, and Fe's mean surface energy matched measurement; other magnets' are untested."}, "notes": ["The slab was started in the crystal's magnetic order, and no other was tried at the face.", "Its f electrons can settle in other orbitals than the crystal's, which isn't checked directly. In our tests that moved a metal's surface energy by about 0.1 J/m², and made an oxide's far too high.", "The surface stress is rough: in our test on one face of a metal, it went from 0.8 to 1.9 N/m with the mesh and the thickness.", "The moments are sizes, for each element's outermost atoms, however deep those lie. Each is within a sphere whose radius is about 0.4 of its atom's shortest bond, so a change in that bond at the face changes the value by that alone.", "The cut breaks 22.4 U–In (3.26 Å), 11.2 Co–In (2.88 Å) and 11.2 U–Co (2.69 Å) bonds per nm², for the two new faces together.", "The slab's two sides differ, so its energy and stress are their means, and any pair of numbers is in the order of the terminations.", "The slab is bare and stoichiometric. A learned potential (PET-OMat) chose its cut and starting positions, from which r²SCAN relaxed it, with its middle held. A reconstruction may have been missed, and no other thickness was tried.", "The values leave out spin–orbit coupling.", "The remaining notes are on the crystal's structure and ground state.", "r²SCAN puts the magnetic metals Cr, Fe and Co too low in energy beside many of their compounds, so one that has been made can seem unstable, most of all where that element is among its competing phases.", "A partly filled 5f shell has several states in r²SCAN, and a calculation can end in one that is up to 0.1 eV per atom above the lowest, with another gap and another ranking of the magnetic orders. In our tests, r²SCAN's volumes for metals with moments on uranium ran from 4% too small to 7% too large.", "DFT can miss strong correlation in the 5f bands of uranium, so the real states at the Fermi level may be quite different.", "r²SCAN can give a metal moments that are too large, or that the real one lacks, and can choose the wrong order."], "caution": "Some of these results are doubtful; see the notes after them.", "structure": {"cell": {"a": 7.436, "c": 3.39}, "sites": [["U", "4g", 0.1625, 0.6625, 0], ["Co", "4h", 0.3615, 0.8615, 0.5], ["In", "2b", 0, 0, 0.5]], "relaxed_in": "r²SCAN", "starting_structure": "a calculated one from the Materials Project", "slab": {"atoms": 20, "thickness_A": 10.5, "surface_cell": {"a": 3.39, "b": 10.52, "gamma": 90.0}}}, "values": {"mean_surface_energy_J_per_m2": 1.52, "work_function_eV": [4.05, 3.11], "mean_tensile_surface_stress_averaged_over_directions_N_per_m": 2.1, "outer_atoms_move_out_from_slab_middle_A": [{"In": 0.04}, {"U": -0.13}], "moment_within_spheres_of_topmost_atoms_μB": [{"U": 2.47, "Co": 1.16}, {"U": 2.54, "Co": 0.98}], "their_moment_within_spheres_in_the_crystal_μB": [{"U": 1.89, "Co": 0.94}, {"U": 1.89, "Co": 0.94}]}, "ground_state": {"method": "r²SCAN", "program": "dft", "energy_above_hull_meV_per_atom": 97, "magnetic_order": "ferrimagnetic"}, "notes_on_the_results": {"notes": ["Those differ slightly, which adds to the error of any difference between the runs, and can by itself fail a check.", "The final run leaves forces of up to 0.27 eV/Å, so the slab isn't fully relaxed.", "Another cut of this face gives 1.46 J/m².", "Another cut of this face, which the learned potential puts about as low or lower, wasn't calculated to the end or failed a check.", "The remaining notes are on the crystal's structure and ground state.", "The ground state's moments on uranium are the spins alone, without the orbital moments that spin–orbit coupling brings. The real moments on uranium, and their order, may be quite different, and in many such metals they vanish."]}, "run_times": {"this_property": ["The learned potential PET-OMat, first guess at the structure, which DFT may not use (10 atoms): 16 s on 4 vCPUs (Intel Xeon).", "The learned potential PET-OMat, screening and relaxations of candidate slabs, 3 runs (at most 96 atoms): from 64 s (1 face) to 3.2 min (10 faces) on 16 vCPUs (AMD EPYC), summing to 5.8 min.", "r²SCAN relaxation in a fixed cell (50 atoms, 20 k-points, spin-polarised, cell with vacuum, 10 steps): 12 min on 16 vCPUs (Intel Xeon).", "r²SCAN single point, 4 runs (spin-polarised): from 26 s (10 atoms, 1,152 k-points) to 8.9 min (50 atoms, 48 k-points, cell with vacuum) on 16 vCPUs, summing to 12 min.", "r²SCAN relaxation in a fixed cell, 3 runs (20 atoms, spin-polarised, cell with vacuum): from 21 min (55 k-points, 6 steps) to 47 min (44 k-points, 8 steps) on 16 vCPUs (Intel Xeon), summing to 96 min.", "r²SCAN single point (20 atoms, 128 k-points, spin-polarised, cell with vacuum): 15 min on 32 vCPUs (Intel Xeon).", "r²SCAN single point, 2 runs (20 atoms, 96 k-points, spin-polarised, cell with vacuum): 6.9 to 36 min each on 16 vCPUs.", "r²SCAN relaxation in a fixed cell, with its SCF unconverged, 2 runs (40 atoms, 33 k-points, spin-polarised, cell with vacuum): 29 min and 2.8 h (4 steps) on 16 vCPUs (Intel Xeon).", "r²SCAN relaxation in a fixed cell, out of memory (40 atoms, 33 k-points, spin-polarised, cell with vacuum): 2 s on 32 vCPUs (Intel Xeon).", "r²SCAN relaxation in a fixed cell, unfinished (40 atoms, 22 k-points, spin-polarised, cell with vacuum): 5.0 h on 16 vCPUs (Intel Xeon).", "Together these used 186 vCPU-hours.", "These runs were for 6 cuts of its faces together."]}}